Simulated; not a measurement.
{"film": "amorphous InGaZnO₄ (cooled at 270 K/ps)", "atoms_in_a_cell": {"In": 24, "Ga": 24, "Zn": 24, "O": 96}, "method": "Plane-wave PAW calculations in our DFT code, on periodic amorphous cells of about 72 metal atoms, which a learned potential quenched and r²SCAN relaxed. The other methods are single points there, and the nuclei are at rest. DD-PBE0 has 1/ε∞ of exact exchange, and HISS is a double range-separated hybrid. DD-RSH-CAM has Thomas and Fermi's range here, counting the d shells, which isn't fitted to ε(q) as the published method's is. In the gaps that share is 0.279 and that range 1.28 Å⁻¹, while for ε∞ DD-PBE0's share is 1.11 over r²SCAN's ε∞ of the cell. The structures are from the one k-point (¼, ¼, ¼), and the levels and masses from a 2×2×2 mesh that includes Γ. Permittivities are by perturbation theory, with the field on a shifted 2×2×2 mesh. The middle of the smooth cutoff is at 540 eV, or 510 in the hybrids and 570 in TASK, and the ageing's trials were at 330.", "film's_making": "The film is modelled by 8 cubic, periodic and stoichiometric cells of 168 atoms, with no surface and no hydrogen of their own. A learned potential cooled each from a melt, at 270 K/ps from 1,900 to 700 K, at no pressure. r²SCAN relaxed the cells to zero pressure, though a cube keeps a shear stress of about 1 GPa, and aged them: it put a vacancy (neutral, and +2) or a proton at each O, or a hydride beside each metal atom, relaxed, undid that and relaxed again, and kept any form that was over 0.04 eV lower with no O–O or metal–metal bond. A wider search can still find lower ones. A sputtered or ALD film isn't made so, and its structure may differ.", "definitions": "The gap is from the highest filled level to the lowest empty one. The former is a localised tail state, so it isn't a Tauc gap. An edge's zero is the electrostatic potential within 0.5 Å of the O nuclei, less the free atom's, as a mean. It depends on the PAW datasets, so only changes between films in one method mean anything. Those aren't band offsets, since the zero moves with O's neighbours, as a core level does. The mass is the mean of three at the conduction band's minimum, with no carriers. The ions' part is harmonic and at fixed strain, and one soft mode can raise it greatly, so a film's is its cells' median. A metal atom is bonded to each O within 2.65 Å for In, 2.4 for Ga and 2.5 for Zn. The number of atoms that a state is spread over is the inverse of the sum of their shares' squares. Bragg strength is the mean of the three largest |⟨exp(ik·r)⟩|², and crystal-like atoms are counted by Steinhardt's q₆, each for the more ordered of the cations and the anions. A cell that passed 0.35 or 25% was dropped.", "known_errors": "In one cell of InGaZnO₄, Γ alone gave gaps within 0.05 eV (1.1%) of this mesh's in r²SCAN, TASK, HSE06, PBE0, DD-RSH-CAM and G₀W₀, and finer meshes raised r²SCAN's ε∞ by 0.4%. G₀W₀'s gap there, at Γ, was 21% wider from HSE06 than from r²SCAN. Before any ageing, eight cells of InGaZnO₄ that were three times as large had mean gaps at Γ 11 ± 4% narrower in r²SCAN and 7 ± 2% in HSE06 than eight of this size (with standard errors). So the gap isn't converged in size, probably since a larger cell holds a deeper tail state. In r²SCAN those cells were 1.3 ± 0.8% denser, and their mean bonds 0.1 to 0.2% longer. For ten cells drawn at random across the films, r²SCAN in VASP (at 600 eV, with its own PAW datasets) gave gaps at Γ 1.2 to 2.7% narrower than our DFT code's, and pressures of 0.8 to 1.1 GPa, which our DFT code's stiffnesses turn into 0.8 to 1.2% more volume. With harder datasets, at 750 eV and Γ alone, one of them had −0.6 GPa.", "lab_check": "Against measured films, r²SCAN's densities of InGaZnO₄, In₂O₃ and Ga₂O₃ were 2.3% off and the peaks of six bond lengths 0.9% (root mean squares), within our bars of 5 and 2%. Ten measured gaps, of eight compositions from In:Ga:Zn 1:0:1 to Ga₂O₃, were compared with the nearest of ours. On average HSE06's were 21% too narrow, which misses our bar of 15%, r²SCAN's 56%, TASK's 25% and those of G₀W₀ on r²SCAN 6%, while HISS's were 8% too wide, DD-PBE0's 9% and DD-RSH-CAM's 34%. A measured gap is an extrapolated onset, which leaves out the tail states that set these. HSE06's changes with composition were off by 18% of the measured changes (0.14 eV), within our bar of 50%. With no bar set, for InGaZnO₄ and Ga₂O₃ the root of DD-PBE0's ε∞ was 3 to 5% under the refractive index at 620 to 980 nm, and that ε∞ with the ions' part was 1 and 10% over the static permittivity. The masses and edges weren't checked.", "cell": 7, "structure_in_r²SCAN": {"cube's_side_Å": 12.8965, "positions_Å": ["In 8.237 4.805 4.936", "In 6.287 8.168 0.054", "In 10.371 1.952 5.453", "In 9.681 9.809 5.485", "In 4.703 0.193 3.830", "In 7.059 2.323 2.201", "In 1.996 0.671 11.442", "In 4.528 3.892 3.860", "In 2.161 4.691 1.666", "In 12.077 1.823 9.852", "In 11.049 12.058 7.513", "In 2.320 5.534 5.561", "In 12.072 8.685 9.332", "In 10.122 4.645 8.057", "In 4.429 5.932 10.461", "In 8.691 0.380 0.101", "In 1.332 2.298 3.881", "In 8.744 12.424 3.719", "In 6.306 11.716 1.636", "In 0.013 2.558 0.199", "In 0.426 8.896 0.127", "In 3.433 11.025 0.519", "In 0.512 6.187 8.049", "In 11.902 5.375 1.258", "Ga 10.488 7.208 6.621", "Ga 1.557 12.189 5.482", "Ga 1.018 11.478 8.850", "Ga 3.111 7.413 0.547", "Ga 8.757 8.551 10.698", "Ga 2.990 8.683 5.077", "Ga 5.559 6.884 5.179", "Ga 3.923 11.233 9.982", "Ga 7.609 7.357 7.653", "Ga 8.501 5.652 12.799", "Ga 11.855 12.562 3.957", "Ga 1.313 3.838 9.871", "Ga 7.082 1.720 6.142", "Ga 0.082 3.151 6.561", "Ga 10.266 2.537 2.540", "Ga 0.360 8.930 6.106", "Ga 11.128 9.950 2.550", "Ga 9.800 3.011 11.257", "Ga 9.197 0.063 10.133", "Ga 0.218 11.911 0.857", "Ga 5.211 1.065 8.714", "Ga 3.779 4.185 7.918", "Ga 6.263 10.328 4.965", "Ga 5.829 8.508 9.590", "Zn 6.833 4.680 7.666", "Zn 2.370 8.648 10.497", "Zn 0.830 6.218 11.661", "Zn 1.402 10.203 3.160", "Zn 11.659 4.799 4.708", "Zn 6.913 2.887 11.372", "Zn 6.936 11.149 11.052", "Zn 10.459 7.719 12.885", "Zn 10.913 10.633 11.886", "Zn 5.470 4.389 0.414", "Zn 3.830 7.938 7.625", "Zn 4.129 2.975 10.969", "Zn 7.516 11.796 7.649", "Zn 8.630 9.968 0.810", "Zn 10.033 6.799 3.001", "Zn 1.910 1.272 7.940", "Zn 6.622 5.866 2.572", "Zn 5.174 0.793 12.404", "Zn 4.145 11.364 6.870", "Zn 3.377 1.879 1.473", "Zn 7.928 8.463 3.478", "Zn 0.584 7.375 3.181", "Zn 3.711 2.002 5.967", "Zn 4.874 9.018 2.622", "O 5.506 1.640 10.437", "O 10.607 11.142 4.122", "O 4.181 12.402 8.598", "O 6.857 5.821 0.688", "O 1.309 7.663 5.030", "O 10.194 5.543 5.877", "O 0.391 5.381 9.953", "O 6.003 8.546 4.392", "O 3.957 4.074 5.970", "O 8.517 11.749 1.653", "O 12.362 2.956 4.695", "O 5.267 4.956 8.627", "O 6.217 2.413 0.339", "O 12.281 7.093 0.062", "O 7.788 3.417 6.507", "O 11.597 0.228 5.859", "O 8.543 0.859 5.386", "O 12.278 10.686 8.556", "O 5.357 11.080 3.534", "O 11.270 6.720 8.253", "O 0.623 4.656 0.139", "O 5.434 4.344 11.419", "O 8.504 4.096 11.882", "O 12.778 10.758 12.336", "O 8.380 5.731 8.330", "O 8.214 6.442 3.594", "O 0.897 2.547 11.090", "O 9.993 8.685 3.437", "O 11.892 11.708 2.165", "O 10.522 0.917 3.432", "O 4.383 12.890 1.505", "O 3.786 2.164 8.004", "O 1.824 6.775 1.761", "O 7.759 8.504 9.224", "O 0.687 8.275 7.819", "O 7.787 9.597 11.934", "O 3.815 7.129 5.768", "O 10.659 0.469 9.085", "O 1.670 2.179 6.047", "O 6.715 3.879 3.444", "O 3.084 9.226 3.377", "O 11.221 2.046 11.873", "O 10.519 9.534 0.744", "O 3.100 4.110 9.816", "O 6.057 11.086 6.571", "O 7.882 11.887 9.546", "O 0.873 10.445 5.105", "O 3.775 7.788 9.534", "O 2.311 10.430 9.601", "O 4.113 3.940 1.669", "O 9.024 7.087 11.777", "O 6.816 0.439 3.016", "O 0.615 0.560 0.060", "O 8.940 2.002 1.378", "O 12.844 9.063 2.349", "O 3.511 1.946 3.550", "O 11.453 8.657 5.971", "O 7.437 8.743 1.675", "O 3.289 9.608 6.623", "O 1.504 2.607 1.785", "O 11.920 6.103 3.248", "O 3.381 12.543 5.438", "O 11.122 3.053 7.053", "O 9.802 12.136 11.704", "O 2.502 5.600 7.677", "O 6.729 12.475 12.531", "O 3.548 12.093 11.593", "O 5.824 7.956 7.794", "O 0.553 8.171 10.837", "O 8.541 1.582 11.076", "O 5.396 10.205 10.231", "O 8.891 8.112 6.524", "O 0.255 5.042 6.260", "O 0.920 0.241 9.717", "O 11.575 3.347 1.637", "O 9.892 6.000 1.140", "O 6.889 6.093 6.133", "O 0.767 0.157 4.034", "O 7.995 10.476 4.359", "O 3.440 1.850 12.376", "O 9.708 3.518 4.016", "O 6.739 0.871 7.739", "O 2.864 6.278 11.996", "O 5.228 10.096 0.844", "O 10.636 3.513 9.710", "O 10.514 9.159 10.623", "O 1.327 12.407 7.280", "O 2.531 9.063 12.698", "O 5.882 7.390 11.094", "O 1.765 11.279 1.629", "O 5.498 1.667 5.223", "O 4.733 7.507 1.316", "O 5.081 5.926 3.704", "O 9.299 11.150 7.038", "O 0.608 2.792 8.434", "O 2.189 4.460 3.800"], "greatest_shear_stress_from_being_held_cubic_GPa": 0.7}, "network_in_r²SCAN": {"percent_of_atoms_by_their_number_of_bonds": {"In": {"4": 8, "5": 38, "6": 54}, "Ga": {"4": 75, "5": 25}, "Zn": {"4": 62, "5": 29, "6": 8}, "O": {"3": 48, "4": 50, "5": 2}}, "bonds'_quartiles_Å": {"In–O": [2.108, 2.156, 2.231], "Ga–O": [1.83, 1.863, 1.912], "Zn–O": [1.957, 2.007, 2.094]}, "percent_of_linked_polyhedra_that_share": {"a corner": 79, "an edge": 21, "a face": 1}, "radius_of_a_cell's_widest_void_to_the_nuclei_Å": 2.6, "Bragg_strength": 0.18, "percent_of_crystal-like_atoms": 3, "mean_Bader_charges_e": {"In": 1.94, "Ga": 1.94, "Zn": 1.32, "O": -1.3}}, "edge_states_in_HSE06": {"highest_filled": {"atoms_that_it_is_spread_over": 24, "percent_on": {"In": 2, "Ga": 1, "Zn": 14, "O": 83}}, "lowest_empty": {"atoms_that_it_is_spread_over": 147, "percent_on": {"In": 24, "Ga": 12, "Zn": 13, "O": 51}}}, "warnings_on_these_values": ["permittivities: soft_polar_mode"], "values": {"gap, in eV": {"r²SCAN": 1.48, "TASK": 2.44, "HSE06": 2.6, "HISS": 3.5, "DD-PBE0": 3.58, "DD-RSH-CAM": 4.39, "G₀W₀ on r²SCAN": 3.08}, "valence edge against a reference at the O atoms, in eV": {"r²SCAN": -10.26, "TASK": -10.77, "HSE06": -11.1, "HISS": -12.1, "DD-PBE0": -11.72, "DD-RSH-CAM": -12.56}, "conduction edge against a reference at the O atoms, in eV": {"r²SCAN": -8.78, "TASK": -8.32, "HSE06": -8.49, "HISS": -8.6, "DD-PBE0": -8.14, "DD-RSH-CAM": -8.16}, "electron's effective mass, in m₀": {"r²SCAN": 0.238, "TASK": 0.296, "HSE06": 0.263}, "optical permittivity ε∞": {"r²SCAN": 4.02, "DD-PBE0": 3.61}, "ions' part of the static permittivity": {"r²SCAN": 8.8}, "density, in g/cm³": {"r²SCAN": 5.83}, "mean In–O bond, in Å": {"r²SCAN": 2.177}, "mean Ga–O bond, in Å": {"r²SCAN": 1.878}, "mean Zn–O bond, in Å": {"r²SCAN": 2.038}, "mean number of bonds of In": {"r²SCAN": 5.46}, "mean number of bonds of Ga": {"r²SCAN": 4.25}, "mean number of bonds of Zn": {"r²SCAN": 4.46}, "mean number of bonds of O": {"r²SCAN": 3.54}}, "ageing_in_r²SCAN": {"trials": 447, "of_which_lowered_the_cell": 9, "lower_forms_taken": 6, "each_cell's_fall_in_energy_eV": [3.02], "like_trials_afterwards_at_random_sites": 24, "falls_of_over_0.04_eV_in_those": []}, "note_on_the_runs": "A run of the ageing, or of its test, holds dozens to hundreds of relaxations, of which only the longest gives the steps and atoms below. A figure in a warning there is one run's.", "run_times": ["anneals by molecular dynamics, and relaxations with a learned potential, and not DFT, 2 runs (168 atoms): 137 to 301 s each on one shared H100.", "r²SCAN relaxation of the atoms and the volume, in our DFT code, 2 runs (168 atoms): 11 to 14 s each on one H200.", "r²SCAN relaxations that age the cell, in our DFT code, 2 runs (167 to 169 atoms): 564 to 1,215 s each on one H200.", "permittivities by perturbation theory, in r²SCAN and then DD-PBE0, in our DFT code (168 atoms): 177 s on one H200.", "single points in r²SCAN, TASK, HSE06, HISS, DD-PBE0, DD-RSH-CAM, with the search for lower states, in our DFT code (168 atoms): 221 s on one H200.", "G₀W₀ on r²SCAN, in our DFT code (168 atoms): 34 s on one H200.", "effective masses by perturbation theory, in r²SCAN, TASK and HSE06, in our DFT code (168 atoms): 22 s on one H200.", "r²SCAN relaxations that test the cell's ageing, in our DFT code (167 atoms): 124 s on one H200."]}